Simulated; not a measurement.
{"conductor": "Al (fcc)", "space_group": "Fm-3m (225)", "shape": "a free-standing (111) film", "atoms_in_the_bare_cut's_repeat": "Al13", "nominal_thickness_nm_at_r²SCAN's_lattice": 2.99, "series": ["The (111) films of Al (fcc)", "Conductors' bare films of about 3 nm in thickness"], "about": "The ballistic conductance counts the channels that are open along the current, with the atoms at rest. It's the most that this perfect periodic structure could pass, with ideal contacts, and isn't a resistivity: a real line conducts far less once it's longer than a mean free path, and roughness can scatter its surface's states most.", "method": "Plane-wave PAW DFT in VASP, in r²SCAN, PBEsol and RPBE, at 450 eV, with the datasets Al, about 15 Å of vacuum and no dipole correction. The structure is r²SCAN's, and in PBEsol and RPBE it's scaled evenly to that method's own bulk volume, without being relaxed again. The self-consistent run, which gives the work function, has a Gaussian smearing of 0.06 eV, and k-points that span 96 Å or more. In its fixed potential we took the bands and their slopes at 1086 k-points in r²SCAN, on a mesh that is 3 times as fine near the Fermi level. Our own script then continued each level linearly across its cell of that mesh, found the chemical potential at 300 K, and averaged the number of open channels over the electrons' energies. The bulk's values are calculated likewise, along the same direction. The nominal thickness is that of a layer that holds the conductor's atoms at the bulk's mean volume for an atom. The excess energy is at 0 K, over as much of the bulk crystal as its atoms make. 1 fΩ m² is 10⁻¹⁵ Ω m², and one quantum is 77.5 µS.", "structure_found_by": "It's a flat cut through the crystal. It keeps r²SCAN's bulk lattice along its plane, in the shortest repeat. PBEsol relaxed all its atoms, both as cut and from a shaken start with no symmetry. The shaken one ended no lower, to within 6 meV, so r²SCAN then relaxed the other. Longer repeats and other packings weren't searched, so it needn't be the lowest form, and a real film might reconstruct or break up. r²SCAN's relaxation has 0.1 eV of smearing, and k-points that span 40 Å or more. With those it also tried a start with parallel moments and one with mixed signs. No moment of 0.1 μB stayed that lowers the cell by 3 meV, so the final runs start with no spin.", "tests": "Our sums gave free electrons' exact conductance within 1% in one, two and three dimensions, but they can miscount at a node or a small gap, usually upwards, unless the mesh there is very fine. Several metals' bulk conductances are within about 1% of those that a second code, our DFT code, gave by another method, and CoSi's and CuAl2's within 3%. A finer mesh moved most tested bulks' by at most about 1%. In seven films, of Cu, Ru, Mo, NiAl, MoP, CoSi and NbAs, a cutoff of 600 eV, 5 Å more vacuum, denser k-points or a finer mesh for the bands moved r²SCAN's conductance by at most 1.1%, its excess energy by 0.4% and its work function by 0.03 eV (0.7%). ", "lab_check": "The conductance hasn't been checked against measurements. The work functions missed our check, on 24 clean faces of ten elements, in films of 1.5 nm or more, against Derry, Kern and Worth's recommended values (as arXiv:1902.07811 quotes them). On average r²SCAN's were 0.28 eV (5.9%) off, PBEsol's 0.20 eV (4.2%) and RPBE's 0.41 eV (8.7%), mostly too low, where our mark was 5%. Their changes between faces were 38 to 43% off, against a mark of 35%, though about 89% had the right sign.", "results": {"r²SCAN": {"ballistic_conductance_along": {"[10-1]": {"in_quanta_of_2e2_over_h_per_nm_of_width": 44.1, "per_area_of_the_cross_section_per_fOhm_m2": 1.14, "the_bulk's_per_fOhm_m2": 1.37, "over_the_bulk's": 0.831, "quanta_with_the_chemical_potential_shifted_by_eV": {"-0.2": 44.4, "-0.1": 44.4, "+0.1": 44.7, "+0.2": 45.4}, "conductivity_over_the_bulk's_if_all_states_had_one_lifetime": 0.701}, "[1-21]": {"in_quanta_of_2e2_over_h_per_nm_of_width": 45.8, "per_area_of_the_cross_section_per_fOhm_m2": 1.19, "the_bulk's_per_fOhm_m2": 1.42, "over_the_bulk's": 0.833, "quanta_with_the_chemical_potential_shifted_by_eV": {"-0.2": 45.9, "-0.1": 46.0, "+0.1": 46.5, "+0.2": 47.3}, "conductivity_over_the_bulk's_if_all_states_had_one_lifetime": 0.701}}, "density_of_states_at_the_chemical_potential_per_eV_and_atom_of_the_conductor": 0.334, "the_bulk's_density_of_states": 0.375, "work_function_eV": 4.08, "excess_energy_eV_per_atom": 0.061, "excess_energy_per_nominal_surface_J_m2": 0.92}, "PBEsol": {"lengths_scaled_by": 1.0072, "ballistic_conductance_along": {"[10-1]": {"in_quanta_of_2e2_over_h_per_nm_of_width": 45.8, "per_area_of_the_cross_section_per_fOhm_m2": 1.18, "the_bulk's_per_fOhm_m2": 1.46, "over_the_bulk's": 0.809, "quanta_with_the_chemical_potential_shifted_by_eV": {"-0.2": 46.4, "-0.1": 45.7, "+0.1": 46.3, "+0.2": 47.7}, "conductivity_over_the_bulk's_if_all_states_had_one_lifetime": 0.685}, "[1-21]": {"in_quanta_of_2e2_over_h_per_nm_of_width": 47.3, "per_area_of_the_cross_section_per_fOhm_m2": 1.22, "the_bulk's_per_fOhm_m2": 1.5, "over_the_bulk's": 0.811, "quanta_with_the_chemical_potential_shifted_by_eV": {"-0.2": 47.7, "-0.1": 47.0, "+0.1": 47.9, "+0.2": 49.4}, "conductivity_over_the_bulk's_if_all_states_had_one_lifetime": 0.685}}, "density_of_states_at_the_chemical_potential_per_eV_and_atom_of_the_conductor": 0.376, "the_bulk's_density_of_states": 0.405, "work_function_eV": 4.09, "excess_energy_eV_per_atom": 0.064, "excess_energy_per_nominal_surface_J_m2": 0.96}, "RPBE": {"lengths_scaled_by": 1.0187, "ballistic_conductance_along": {"[10-1]": {"in_quanta_of_2e2_over_h_per_nm_of_width": 46.0, "per_area_of_the_cross_section_per_fOhm_m2": 1.17, "the_bulk's_per_fOhm_m2": 1.44, "over_the_bulk's": 0.81, "quanta_with_the_chemical_potential_shifted_by_eV": {"-0.2": 46.6, "-0.1": 45.7, "+0.1": 46.6, "+0.2": 48.1}, "conductivity_over_the_bulk's_if_all_states_had_one_lifetime": 0.684}, "[1-21]": {"in_quanta_of_2e2_over_h_per_nm_of_width": 47.4, "per_area_of_the_cross_section_per_fOhm_m2": 1.2, "the_bulk's_per_fOhm_m2": 1.48, "over_the_bulk's": 0.812, "quanta_with_the_chemical_potential_shifted_by_eV": {"-0.2": 47.8, "-0.1": 47.0, "+0.1": 48.2, "+0.2": 49.8}, "conductivity_over_the_bulk's_if_all_states_had_one_lifetime": 0.684}}, "density_of_states_at_the_chemical_potential_per_eV_and_atom_of_the_conductor": 0.386, "the_bulk's_density_of_states": 0.411, "work_function_eV": 3.96, "excess_energy_eV_per_atom": 0.051, "excess_energy_per_nominal_surface_J_m2": 0.74}}, "agreement_on_the_conductance_per_area": {"[10-1]": {"range_across_methods_as_percent_of_their_mean": 3, "it_is": "below the bulk's in every method"}, "[1-21]": {"range_across_methods_as_percent_of_their_mean": 3, "it_is": "below the bulk's in every method"}}, "inside_the_film": {"about": "In r²SCAN. The shares of the conductance along [10-1] weigh each state by its projections on the atoms' spheres, which favour d orbitals.", "layers": 13, "spacings_of_the_top_layers_in_the_bulk_and_here_A": [[2.303, 2.318], [2.303, 2.296], [2.303, 2.309]], "percent_of_the_conductance_by_layer_from_the_top": [["Al", 9.3], ["Al", 8.0], ["Al", 7.8], ["Al", 7.3], ["Al", 7.1], ["Al", 7.0], ["Al", 6.9], ["Al", 7.0], ["Al", 7.1], ["Al", 7.3], ["Al", 7.8], ["Al", 8.0], ["Al", 9.3]]}, "structure_in_r²SCAN": {"repeat_A": [[2.8202, 0.0, 0.0], [1.4101, 2.4424, 0.0]], "currents'_directions": {"[10-1]": [1.0, 0.0, 0.0], "[1-21]": [0.0, -1.0, 0.0]}, "atoms_A": [["Al", 0.0, 0.0, 7.472], ["Al", 2.82, 1.628, 9.791], ["Al", 1.41, 0.814, 12.087], ["Al", 0.0, 0.0, 14.396], ["Al", 2.82, 1.628, 16.696], ["Al", 1.41, 0.814, 18.998], ["Al", 0.0, 0.0, 21.3], ["Al", 2.82, 1.628, 23.602], ["Al", 1.41, 0.814, 25.904], ["Al", 0.0, 0.0, 28.204], ["Al", 2.82, 1.628, 30.513], ["Al", 1.41, 0.814, 32.809], ["Al", 0.0, 0.0, 35.128]]}, "run_times": ["r²SCAN relaxation of a bulk crystal, in VASP, 2 runs (1 atoms): 12 to 28 s each on 16 vCPUs (AMD EPYC).", "r²SCAN bands of a bulk crystal, in VASP (1 atoms): 173 s on 16 vCPUs (AMD EPYC).", "PBEsol relaxation of a bulk crystal, in VASP, 2 runs (1 atoms): 6 to 7 s each on 16 vCPUs (AMD EPYC).", "PBEsol bands of a bulk crystal, in VASP (1 atoms): 65 s on 16 vCPUs (AMD EPYC).", "RPBE relaxation of a bulk crystal, in VASP, 2 runs (1 atoms): 6 to 8 s each on 16 vCPUs (AMD EPYC).", "RPBE bands of a bulk crystal, in VASP (1 atoms): 56 s on 16 vCPUs (AMD EPYC).", "PBEsol relaxation of a film, in VASP, 2 runs (13 atoms): 88 to 211 s each on 16 vCPUs (AMD EPYC, Intel Xeon).", "r²SCAN relaxation of a film, in VASP (13 atoms): 290 s on 16 vCPUs (AMD EPYC).", "r²SCAN single point of a film, in VASP, 2 runs (13 atoms): 308 to 747 s each on 16 vCPUs (AMD EPYC, Intel Xeon).", "r²SCAN bands of a film, in VASP (13 atoms): 2,608 s on 16 vCPUs (AMD EPYC).", "r²SCAN single point of a bulk crystal, in VASP (1 atoms): 369 s on 16 vCPUs (Intel Xeon).", "PBEsol bands of a film, in VASP (13 atoms): 1,665 s on 16 vCPUs (AMD EPYC).", "PBEsol single point of a bulk crystal, in VASP (1 atoms): 59 s on 16 vCPUs (AMD EPYC).", "RPBE bands of a film, in VASP (13 atoms): 1,568 s on 16 vCPUs (Intel Xeon).", "RPBE single point of a bulk crystal, in VASP (1 atoms): 100 s on 16 vCPUs (Intel Xeon)."]}